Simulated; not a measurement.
{"formula": "Be", "space_group": "P6_3/mmc", "property": "the optical frequencies, with the atoms that move in each", "method": {"name": "lattice dynamics at Γ, starting from the crystal as relaxed in BLYP", "program": "our DFT code", "run_in": "BLYP", "as_run": ["Our DFT code calculated the vibrations at Γ by perturbation theory in BLYP, for the relaxed crystal."], "in_general": "The harmonic frequencies at the zone centre of the primitive cell are calculated in the ground state's own method and magnetic order, for a metal or an insulator. They leave out the longitudinal shift, anharmonicity and the rest of the zone, so they can't show that a crystal is stable. Against 15 or more crystals' measurements, r²SCAN's and HSE06's highest frequency was typically 2 or 3% off, more if soft. Our DFT code gives the force constants, or VASP the forces on displaced atoms, from which our own scripts take them. The scripts impose the crystal's symmetry and the acoustic sum rule, and find the modes."}, "notes": ["Our DFT code calculated the vibrations at Γ by perturbation theory in BLYP, for the relaxed crystal."], "structure": {"cell": {"a": 2.268, "c": 3.558}, "sites": [["Be", "2c", "1/3", "2/3", 0.25]], "relaxed_in": "BLYP", "starting_structure": "a measured one from the Crystallography Open Database"}, "values": {"lowest_optical_vibration_at_Γ_in_cm⁻¹": 462, "highest_vibration_at_Γ_without_the_longitudinal_shift_in_cm⁻¹": 647}, "notes_on_the_results": {"notes": ["Optical vibrations at Γ in cm⁻¹: 462 (×2), 647.", "The root mean square of all the frequencies at Γ, with the three acoustic ones as zero, is 375 cm⁻¹."]}, "run_times": {"this_calculation": ["Our DFT code, BLYP DFPT Γ-point phonons with their ground state (2 atoms, 15,138 k-points): 8 s on 16 vCPUs (AMD EPYC)."]}}